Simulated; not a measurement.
{"property": "hyperfine couplings of a paramagnetic defect, as ESR and ENDOR would see them", "host": "monoclinic HfO₂", "formula": "HfO2", "defect": "Ru on a site of Hf", "symbol": "Ru_Hf", "charge": 0, "spin_S": "1", "method": "Every coupling is calculated by DFT, and not measured, in the plane-wave PAW program VASP 6.6.1 (a patched build), with the tensors as in Szász, Hornos, Marsman and Gali (Phys. Rev. B 88, 075202). Each is under its method's name: the screened hybrid HSE06; DD-PBE0, an unscreened hybrid with a share of 1/ε∞ = 0.22 of exact exchange (with ε∞ from r²SCAN in our DFT code); the meta-GGA r²SCAN; or the GGA PBEsol. With less exact exchange a trapped carrier tends to spread further. The cell has 144 sites, on r²SCAN's lattice from our DFT code, with the Γ point alone, a cutoff of 400 eV and the PAW files Hf_sv, O and Ru_sv_GW. The starting structure and the spin came from an earlier search over sites, shapes and spins, in r²SCAN and HSE06 in our DFT code. HSE06 relaxed it at that spin, aiming at forces under 0.05 eV/Å. Each method was then made self-consistent at that one structure and spin, from HSE06's orbitals. The contact term includes VASP's perturbative term for the core's polarisation at O and Ru, which VASP finds with a GGA's potential in every method. It leaves out the frozen core's polarisation at Hf. No quadrupole coupling is given for Hf, as the field gradient there depends too much on the PAW file or on spin–orbit coupling. No zero-field splitting is given, since this method can't give one for spins on heavier atoms or on separate anions. The calculation is scalar-relativistic, with no spin–orbit coupling, and so has no g shift and no orbital term. It has no vibrations either. Nuclear spins, moments and abundances are from EasySpin's table, after Stone (IAEA INDC(NDS)-0658 and 0650).", "lab_check": "For transition-metal guests' own nuclei, the method missed its check against 28 measured couplings: HSE06's median error in a coupling's size was 39%, with 8 within 30%. DD-PBE0's was 39%, r²SCAN's 51% and PBEsol's 48%. Even the 16 d³ and d⁵ ions of V to Fe, which have little orbital moment, were all too small in size in HSE06, by 30 to 57%. The 5 d⁷ and d⁸ ions of Co, Ni and Cu, whose orbital term is left out, were all too large, by 15 to 216%. For nuclei other than transition-metal guests' own, the method passed its check against 73 measured couplings of 45 centres: HSE06's median error in a coupling's size was 7%, with 65 within 30%. DD-PBE0's was 7%, r²SCAN's 10% and PBEsol's 19%. HSE06's median error in 16 measured quadrupole couplings' sizes was 8%, and 58 of 71 centres had the point group of their source's model. Signs weren't checked, and many of the measured values were read from abstracts or from others' tables. Another 8 measured centres have no finished calculation.", "known_error": "In tests in HSE06 on a few centres, the largest coupling of the atom with the most spin changed by up to 7% in a cell twice as large (5 centres, in SiC, AlN, Si₃N₄ and HfO₂), by up to 3% with a higher cutoff and finer grids (9 centres), and by under 1% when relaxed further (10). In the first two of those tests, weaker couplings changed by up to 11% and 6%. All of those were at the Γ point. For five more centres in smaller cells of InGaZnO₄, In₂O₃ and ZnO, three of them at a mean-value point, the higher cutoff and finer grids changed none by over 4%. In narrower gaps the spin reaches further, and the errors are larger: for Se⁺ in Si, in PBEsol, 512 sites on a mesh changed the nearest Si's coupling by about 20%, and a weaker one by over a factor of two. Each PAW file was tested on a few small radicals or free ions, against all-electron X2C in PySCF in the same functional, with the coupling's operator by our own code. Each isotope below has VASP's error in a for the worst test with s-like spin, and for the worst with pure p or d spin, whose a comes from polarisation alone, where there was such a test. Those errors are percentages of the all-electron HSE06 value, and a positive one lies on the side away from zero. With p or d spin, much of r²SCAN's and PBEsol's difference from HSE06 in a is this error in the core's treatment, so b and the atoms' spins compare the functionals more fairly. The field gradients weren't tested in that way. Quadrupole couplings of B, Zn, Ga, Ge and In may be somewhat off. Searching 47 defects again, with three times the random moves, found a state that was over 0.1 eV lower at 5 of their 154 stable charges (3%), all in oxides.", "definitions": "Couplings are for H = S·A·I, with the state's whole spin S, and include the sign of the isotope's magnetic moment. The isotropic part a is the contact term. The axial part b is half of the dipolar principal value of largest size, so an axial tensor has a + 2b along its axis and a − b across it. At g = 2, 28.0 MHz splits a line by 1 mT. Vzz is the electric field gradient's principal value of largest size, and η is |Vxx − Vyy|/|Vzz|. In the methods other than HSE06, b and Vzz are from the principal values whose axes lie nearest to HSE06's. An atom's spin is the net spin, in electrons, of all the space that is nearer to it than to any other atom, so a vacancy's is shared among its neighbours. The parts by angular momentum are those within its PAW sphere, which misses much of a diffuse orbital and can take in some of a neighbour's. Places are in Å from the defect's middle. They and the axes are in the Cartesian frame of the primitive cell below. A small v is a vacancy.", "notes": ["Spin lies in the d shell of Ru. Except in high-spin d⁵ and octahedral d³, the missing orbital term can change its couplings by up to a factor of three, or even their sign.", "The quadrupole coupling of Ru may be somewhat off, through its PAW file."], "structure_in_HSE06": {"in_words": "One Ru lies on a 7-fold site of Hf, with 6 O at 1.92 to 2.19 Å.", "atoms_as_element_x_y_z_spin": ["Ru 0.00 0.00 0.00 1.59", "O 1.60 -1.06 0.11 0.10", "O 0.68 0.73 1.68 0.04", "O 1.00 1.47 -0.87 0.10", "O -1.11 -1.46 1.01 0.02", "O -1.61 1.14 0.75 0.05", "O -0.72 -1.33 -1.58 0.02", "O -1.35 1.22 -1.96 0.05"]}, "spin_on_all_atoms_by_element": {"HSE06": {"Hf": 0.02, "O": 0.39, "Ru": 1.59}, "DD-PBE0": {"Hf": 0.02, "O": 0.41, "Ru": 1.57}, "r²SCAN": {"Hf": 0.02, "O": 0.46, "Ru": 1.52}, "PBEsol": {"Hf": 0.04, "O": 0.54, "Ru": 1.43}}, "isotopes": {"¹⁰¹Ru": {"I": "5/2", "γ/2π_MHz/T": -2.195, "Q_barn": 0.46, "natural_abundance_percent": 17.06, "tests_on_radicals": {"with pure d spin": {"all_electron_a_in_HSE06_MHz": 149, "VASP's_error_percent": {"HSE06": 1, "r²SCAN": 4, "PBEsol": 0}}}}, "¹⁷O": {"I": "5/2", "γ/2π_MHz/T": -5.774, "Q_barn": -0.0256, "natural_abundance_percent": 0.038, "tests_on_radicals": {"with s-like spin": {"all_electron_a_in_HSE06_MHz": -275, "VASP's_error_percent": {"HSE06": 3, "r²SCAN": 15, "PBEsol": 6}}, "with pure p spin": {"all_electron_a_in_HSE06_MHz": -58.8, "VASP's_error_percent": {"HSE06": 5, "r²SCAN": 69, "PBEsol": 19}}, "VASP's_error_in_b_in_HSE06_percent": 2}}, "¹⁷⁷Hf": {"I": "7/2", "γ/2π_MHz/T": 1.728, "Q_barn": 3.37, "natural_abundance_percent": 18.6, "tests_on_radicals": {"with pure d spin": "none", "with s-like spin": {"all_electron_a_in_HSE06_MHz": 511, "VASP's_error_percent": {"HSE06": 10, "r²SCAN": 10, "PBEsol": 12}}, "VASP's_error_in_b_in_HSE06_percent": -7}}}, "about_the_shells": "No symmetry was imposed on the runs. The approximate point group has those of the crystal's operations that keep the nearby atoms within 0.07 Å (0.2 Å in a flexible network, if its bonds match), and the main spins and their couplings within 15%, in HSE06 or on a mesh if one was run. Spins and tensors are averaged over it, since the supercell and its k-point often have less symmetry than the defect. Where they split like nuclei by more than that, the group found is too low. A shell is the nuclei of one element that lie about as far from the defect's middle and whose principal values match within about 5% of the largest, by symmetry or by chance. Its values are their mean, and its place, neighbours and axis are those of one of them. Only the defect's own atoms, those with the most spin and the most strongly coupled are given, and none that lies nearly as close to the defect's image in the next cell. The values are for one frozen structure, whose spin can be gathered on fewer atoms than ESR finds. A real centre that hops or tunnels between like distortions shows their average, and one on another of the host's sites may differ.", "approximate_point_group": "C1", "shells": [{"nucleus": "¹⁰¹Ru", "count": 1, "role": "the defect's own and the one with the most spin in HSE06", "place_Å": "0.00 0.00 0.00", "neighbours": "6 O at 1.92 to 2.19 Å", "spin_on_each_atom": {"HSE06": 1.588, "DD-PBE0": 1.573, "r²SCAN": 1.519, "PBEsol": 1.427}, "spin_in_its_sphere_in_HSE06": {"s": 0.007, "p": 0.006, "d": 1.531, "f": 0.001}, "isotropic_a_MHz": {"HSE06": 73.3, "DD-PBE0": 73.6, "r²SCAN": 74.1, "PBEsol": 45.7}, "core's_part_of_a_in_HSE06_MHz": 21.9, "axial_b_MHz": {"HSE06": 19.8, "DD-PBE0": 19.6, "r²SCAN": 17.3, "PBEsol": 18.3}, "principal_values_in_HSE06_MHz": [113, 67.3, 39.7], "axis_of_b_in_HSE06": "0.92 0.35 0.18", "quadrupole_coupling_eQVzz/h_MHz": {"HSE06": -234, "DD-PBE0": -231, "r²SCAN": -215, "PBEsol": -206}, "η_in_HSE06": 0.56}, {"nucleus": "¹⁷O", "count": 1, "place_Å": "1.00 1.47 -0.87", "from_the_nearest_atom_with_the_most_spin_Å": 1.98, "neighbours": "1 Ru at 1.98 Å and 2 Hf at 2.12 to 2.17 Å", "spin_on_each_atom": {"HSE06": 0.096, "DD-PBE0": 0.099, "r²SCAN": 0.108, "PBEsol": 0.123}, "spin_in_its_sphere_in_HSE06": {"s": 0.001, "p": 0.068}, "isotropic_a_MHz": {"HSE06": -2.7, "DD-PBE0": -2.49, "r²SCAN": -6.56, "PBEsol": -1.07}, "core's_part_of_a_in_HSE06_MHz": 5.94, "axial_b_MHz": {"HSE06": -7.86, "DD-PBE0": -7.94, "r²SCAN": -8.02, "PBEsol": -8.35}, "principal_values_in_HSE06_MHz": [-18.4, 7.49, 2.84], "axis_of_b_in_HSE06": "-0.57 0.59 0.57", "quadrupole_coupling_eQVzz/h_MHz": {"HSE06": -4.89, "DD-PBE0": -4.81, "r²SCAN": -4.59, "PBEsol": -4.3}, "η_in_HSE06": 0.08}, {"nucleus": "¹⁷O", "count": 1, "place_Å": "-1.35 1.22 -1.96", "from_the_nearest_atom_with_the_most_spin_Å": 2.68, "neighbours": "3 Hf at 2.08 to 2.14 Å", "spin_on_each_atom": {"HSE06": 0.045, "DD-PBE0": 0.046, "r²SCAN": 0.05, "PBEsol": 0.059}, "spin_in_its_sphere_in_HSE06": {"s": 0.003, "p": 0.035}, "isotropic_a_MHz": {"HSE06": -10.2, "DD-PBE0": -10.1, "r²SCAN": -11.6, "PBEsol": -9.82}, "core's_part_of_a_in_HSE06_MHz": 2.82, "axial_b_MHz": {"HSE06": -3.81, "DD-PBE0": -3.88, "r²SCAN": -4.19, "PBEsol": -4.53}, "principal_values_in_HSE06_MHz": [-17.8, -6.43, -6.3], "axis_of_b_in_HSE06": "0.46 -0.51 0.73", "quadrupole_coupling_eQVzz/h_MHz": {"HSE06": 1.44, "DD-PBE0": 1.4, "r²SCAN": 1.31, "PBEsol": 1.03}, "η_in_HSE06": 0.47}, {"nucleus": "¹⁷O", "count": 1, "place_Å": "1.60 -1.06 0.11", "from_the_nearest_atom_with_the_most_spin_Å": 1.92, "neighbours": "1 Ru at 1.92 Å and 2 Hf at 2.07 to 2.16 Å", "spin_on_each_atom": {"HSE06": 0.101, "DD-PBE0": 0.104, "r²SCAN": 0.115, "PBEsol": 0.125}, "spin_in_its_sphere_in_HSE06": {"s": 0.001, "p": 0.069}, "isotropic_a_MHz": {"HSE06": -3.84, "DD-PBE0": -3.64, "r²SCAN": -7.91, "PBEsol": -2.31}, "core's_part_of_a_in_HSE06_MHz": 6.07, "axial_b_MHz": {"HSE06": -6.32, "DD-PBE0": -6.35, "r²SCAN": -6.29, "PBEsol": -6.47}, "principal_values_in_HSE06_MHz": [-16.5, 6.8, -1.83], "axis_of_b_in_HSE06": "-0.62 -0.26 0.74", "quadrupole_coupling_eQVzz/h_MHz": {"HSE06": -4.62, "DD-PBE0": -4.55, "r²SCAN": -4.3, "PBEsol": -3.97}, "η_in_HSE06": 0.4}, {"nucleus": "¹⁷O", "count": 1, "place_Å": "0.68 0.73 1.68", "from_the_nearest_atom_with_the_most_spin_Å": 1.95, "neighbours": "1 Ru at 1.95 Å and 2 Hf at 2.07 to 2.09 Å", "spin_on_each_atom": {"HSE06": 0.036, "DD-PBE0": 0.038, "r²SCAN": 0.042, "PBEsol": 0.054}, "spin_in_its_sphere_in_HSE06": {"p": 0.02}, "isotropic_a_MHz": {"HSE06": -2.08, "DD-PBE0": -2.06, "r²SCAN": -3.9, "PBEsol": -2.01}, "core's_part_of_a_in_HSE06_MHz": 1.84, "axial_b_MHz": {"HSE06": -4.73, "DD-PBE0": -4.74, "r²SCAN": -4.61, "PBEsol": -4.84}, "principal_values_in_HSE06_MHz": [-11.5, 4.86, 0.45], "axis_of_b_in_HSE06": "0.08 0.98 -0.18", "quadrupole_coupling_eQVzz/h_MHz": {"HSE06": -4.89, "DD-PBE0": -4.84, "r²SCAN": -4.65, "PBEsol": -4.37}, "η_in_HSE06": 0.58}, {"nucleus": "¹⁷O", "count": 1, "place_Å": "-1.61 1.14 0.75", "from_the_nearest_atom_with_the_most_spin_Å": 2.11, "neighbours": "1 Ru at 2.11 Å and 3 Hf at 2.15 to 2.27 Å", "spin_on_each_atom": {"HSE06": 0.048, "DD-PBE0": 0.048, "r²SCAN": 0.053, "PBEsol": 0.057}, "spin_in_its_sphere_in_HSE06": {"s": 0.002, "p": 0.03}, "isotropic_a_MHz": {"HSE06": -6.48, "DD-PBE0": -6.39, "r²SCAN": -8.61, "PBEsol": -5.62}, "core's_part_of_a_in_HSE06_MHz": 2.55, "axial_b_MHz": {"HSE06": 2.42, "DD-PBE0": 2.42, "r²SCAN": 2.54, "PBEsol": 2.45}, "principal_values_in_HSE06_MHz": [-10.7, -7.06, -1.64], "axis_of_b_in_HSE06": "-0.12 0.25 0.96", "quadrupole_coupling_eQVzz/h_MHz": {"HSE06": -2.77, "DD-PBE0": -2.76, "r²SCAN": -2.76, "PBEsol": -2.69}, "η_in_HSE06": 0.38}, {"nucleus": "¹⁷⁷Hf", "count": 1, "place_Å": "2.42 -0.39 2.00", "from_the_nearest_atom_with_the_most_spin_Å": 3.16, "neighbours": "7 O at 2.04 to 2.22 Å", "spin_on_each_atom": {"HSE06": 0.001, "DD-PBE0": 0.001, "r²SCAN": 0.002, "PBEsol": 0.003}, "isotropic_a_MHz": {"HSE06": 9.32, "DD-PBE0": 9.49, "r²SCAN": 9.49, "PBEsol": 10.5}, "axial_b_MHz": {"HSE06": 0.53, "DD-PBE0": 0.54, "r²SCAN": 0.53, "PBEsol": 0.62}, "principal_values_in_HSE06_MHz": [10.4, 9.04, 8.53], "axis_of_b_in_HSE06": "0.82 -0.02 0.58"}, {"nucleus": "¹⁷O", "count": 1, "place_Å": "-0.72 -1.33 -1.58", "from_the_nearest_atom_with_the_most_spin_Å": 2.19, "neighbours": "3 Hf at 2.15 to 2.28 Å and 1 Ru at 2.19 Å", "spin_on_each_atom": {"HSE06": 0.025, "DD-PBE0": 0.025, "r²SCAN": 0.027, "PBEsol": 0.032}, "spin_in_its_sphere_in_HSE06": {"s": 0.001, "p": 0.013}, "isotropic_a_MHz": {"HSE06": -4.8, "DD-PBE0": -4.83, "r²SCAN": -6.22, "PBEsol": -4.81}, "core's_part_of_a_in_HSE06_MHz": 1.04, "axial_b_MHz": {"HSE06": -2.03, "DD-PBE0": -2.05, "r²SCAN": -2.16, "PBEsol": -2.13}, "principal_values_in_HSE06_MHz": [-8.87, -3.37, -2.17], "axis_of_b_in_HSE06": "0.51 -0.16 0.85", "quadrupole_coupling_eQVzz/h_MHz": {"HSE06": -2.79, "DD-PBE0": -2.77, "r²SCAN": -2.67, "PBEsol": -2.71}, "η_in_HSE06": 0.26}], "agreement_between_methods": {"about": "Each is against HSE06. The overlap is 1 − Σ|s − s′|/Σ(|s| + |s′|) over all atoms, and is 1 where their spins are the same. The counts and the mean are over the shells above that have a principal value of 5 MHz or more in HSE06, and the mean is of the changes' sizes, in the principal value whose axis lies nearest to that of HSE06's largest. DD-PBE0 has nearly HSE06's share of exact exchange in this host, so their agreement is little test.", "DD-PBE0": {"overlap_of_the_atoms'_spins": 0.99, "shells_with_the_same_sign_of_a": "8 of 8", "same_strongest_shell": true, "mean_change_in_the_largest_principal_value_percent": 1}, "r²SCAN": {"overlap_of_the_atoms'_spins": 0.97, "shells_with_the_same_sign_of_a": "8 of 8", "same_strongest_shell": true, "mean_change_in_the_largest_principal_value_percent": 15}, "PBEsol": {"overlap_of_the_atoms'_spins": 0.92, "shells_with_the_same_sign_of_a": "8 of 8", "same_strongest_shell": true, "mean_change_in_the_largest_principal_value_percent": 9}}, "host_crystal": {"space_group": "P2_1/c", "primitive_cell_Å": ["5.1136 0.0000 -0.0068", "0.0000 5.1816 0.0000", "-0.8647 0.0000 5.2237"], "supercell_matrix": [[-1, 2, -1], [1, 2, 1], [2, -1, -1]], "nearest_image_Å": 12.4}, "run_times": ["a rough start in PBEsol or PBEsol+U, an HSE06 relaxation, and the couplings in HSE06 and then in the three other methods, in VASP (144 atoms): 8,866 s on 16 vCPUs (AMD EPYC)."]}